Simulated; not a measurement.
{"material": "amorphous Ge₃₆Sb₂₆Se₃₈", "family": "selector and phase-change alloys", "design": {"base": "Se", "second": "Ge", "second_percent": 36, "third": "Sb", "third_percent": 26, "fourth": null, "fourth_percent": 0}, "nominal_atomic_percent": {"Ge": 36.0, "Sb": 26.0, "Se": 38.0}, "method": "One cell of this glass, which learned potentials quenched from the melt and DFT then relaxed. One cell's values scatter about the glass's. The melts were cooled under a load, which was chosen to bring six trial glasses near their measured densities. So fast a quench leaves more disorder than a real glass has, and the composition may really crystallise or unmix. VASP then calculated the cells in r²SCAN+rVV10 at one k-point, without spin. A cell counts as relaxed if no force is over 0.15 eV/Å. A learned potential proposes how the ions follow a strain or a field, and directions in which it slides are pinned. That can leave one cell's modulus a fifth too high. The moduli are Voigt's averages, an upper bound. Neighbours are counted within 0.4 Å of the sum of their covalent radii but not across four-membered rings, and their means are over the atoms. The mean bond length averages each kind of bond's median. The formation energy is from the elements' crystals and molecules, whose runs had their own cutoff and k-meshes, with no correction. The electrons' responses are plain r²SCAN's. The spectrum is of independent electrons on a finer mesh, with the empty bands raised by HSE06's shift. Tauc's line is fitted where α is 100,000 to 400,000 per cm. The index is at 1550 nm, from that spectrum alone. The index leaves out the defects' absorption, below the Tauc gap or under 0.25 eV in r²SCAN. A nearly gapless cell's index can be a fifth from the others'.", "check_against_measurements": {"summary": "Against measurements on chalcogenide films and glasses, this method's mean error, and its root-mean-square error in a change, were: density 3% low and 4% (32 cases, and 1 with no value); Young's modulus 14% low and 20% (32 cases); index 7% high and 11% (18 cases); dielectric constant κ 4% high and 24% (8 cases, and 2 with no value); Tauc gap 22% low and 29% (27 cases). Over amorphous materials of all sorts, they were 1% high and 2% for 50 bond lengths, and 1% high and 13% for 53 coordination numbers. Between like materials the Tauc gap did no better than predicting no change. There were too few cases to judge dielectric constant κ. No formation energy or thermal conductivity was compared.", "properties": {"density": {"bar": "met", "least_change_taken_as_resolved": "10%"}, "Young's modulus": {"bar": "missed, with an error in a change of 20%, against a bar of 13% and 44% for predicting no change", "least_change_taken_as_resolved": "22%"}, "refractive index": {"bar": "missed, with an error in a change of 11%, against a bar of 3.5% and 22% for predicting no change", "least_change_taken_as_resolved": "13%"}, "mean bond length": {"bar": "missed, with an error in a change of 2.7% among films, against a bar of 2% and 22% for predicting no change", "least_change_taken_as_resolved": "4%"}, "mean coordination number": {"bar": "missed, with an error in a change of 13% (15% among films), against a bar of 10% and 69% for predicting no change", "least_change_taken_as_resolved": "17%"}}, "failed": {"Tauc gap, between like materials": "an error in a change of 29%, against a bar of 9% and 24% for predicting no change"}}, "atoms_in_the_cell": {"Ge": 36, "Sb": 26, "Se": 38}, "density_g_per_cm3": 5.209, "youngs_modulus_gpa": 31.195, "mean_coordination": 3.08, "mean_bond_length_angstrom": 2.582, "formation_energy_ev_per_atom": -0.048, "bulk_modulus_gpa": 25.954, "shear_modulus_gpa": 12.001, "failures": [], "structure_from_the_learned_potential": {"cubic_cell_side_angstrom": 14.058, "positions_angstrom": {"Ge": [[5.197, 5.092, 3.644], [9.491, 10.935, 0.612], [12.863, 1.669, 13.15], [1.926, 10.874, 5.528], [0.115, 10.062, 7.109], [6.135, 12.36, 2.156], [2.6, 9.71, 10.164], [3.902, 2.213, 6.907], [3.161, 11.961, 9.299], [6.8, 3.873, 9.572], [10.751, 2.65, 8.375], [0.601, 8.67, 11.34], [9.604, 3.078, 12.16], [6.13, 11.13, 12.28], [6.051, 2.228, 1.452], [3.446, 13.753, 11.098], [12.811, 12.88, 2.496], [6.098, 13.321, 11.029], [12.523, 13.122, 7.569], [1.508, 1.742, 7.525], [6.432, 4.904, 5.734], [7.526, 7.129, 6.011], [10.633, 4.231, 10.23], [8.327, 2.515, 7.991], [1.654, 13.688, 0.399], [1.475, 7.019, 3.471], [11.422, 0.458, 9.274], [5.799, 13.449, 7.242], [3.483, 2.036, 12.267], [1.558, 1.06, 9.937], [11.885, 9.882, 6.302], [11.835, 4.103, 0.608], [12.809, 4.392, 4.57], [4.421, 9.391, 11.854], [12.438, 2.931, 6.556], [0.715, 12.694, 4.093]], "Sb": [[3.977, 2.797, 3.066], [10.77, 8.716, 8.418], [8.658, 10.68, 8.602], [11.173, 8.054, 4.515], [8.279, 9.808, 11.326], [10.034, 6.48, 6.76], [7.073, 10.704, 5.634], [5.014, 8.785, 2.773], [0.291, 7.596, 8.104], [13.849, 0.634, 5.832], [0.911, 4.978, 1.732], [11.802, 8.027, 11.119], [13.173, 8.775, 1.232], [7.762, 8.545, 3.739], [3.621, 8.009, 14.027], [5.415, 3.746, 13.294], [3.793, 5.986, 10.145], [3.813, 7.116, 4.729], [9.212, 0.059, 1.608], [6.232, 6.652, 13.678], [9.14, 13.242, 10.059], [9.208, 7.24, 12.558], [3.141, 8.012, 8.152], [12.938, 5.42, 10.861], [13.659, 6.796, 5.35], [4.588, 11.281, 4.089]], "Se": [[13.698, 11.548, 8.931], [0.752, 3.312, 3.776], [6.938, 5.787, 2.163], [2.48, 13.338, 2.621], [4.427, 4.55, 7.072], [11.284, 5.058, 2.856], [8.324, 0.098, 7.611], [9.916, 8.455, 0.689], [9.469, 4.625, 13.953], [12.805, 6.089, 13.405], [1.936, 1.928, 0.071], [10.155, 11.313, 12.245], [1.227, 9.288, 2.774], [8.277, 2.42, 2.249], [3.406, 4.952, 1.037], [8.204, 3.337, 5.751], [11.752, 10.762, 2.384], [4.978, 1.241, 8.799], [5.744, 0.045, 0.499], [5.652, 11.651, 9.166], [2.076, 6.699, 12.071], [5.769, 7.591, 10.858], [11.313, 0.566, 3.114], [2.754, 12.731, 7.062], [6.41, 8.717, 7.381], [8.718, 5.574, 9.737], [0.439, 9.978, 13.387], [2.048, 3.263, 10.766], [10.933, 12.038, 6.126], [10.463, 0.994, 12.908], [13.343, 0.451, 10.817], [6.78, 10.599, 0.531], [7.314, 2.479, 11.644], [0.282, 3.831, 7.717], [4.93, 1.187, 5.059], [7.951, 12.887, 3.576], [13.327, 13.304, 0.143], [2.677, 12.271, 12.874]]}}, "structure_relaxed_by_dft": {"cubic_cell_side_angstrom": 14.093, "positions_angstrom": {"Ge": [[5.23, 4.997, 3.682], [9.463, 10.907, 0.691], [12.844, 1.826, 13.068], [1.967, 10.961, 5.628], [0.36, 9.967, 7.382], [5.46, 12.547, 1.849], [2.797, 9.74, 10.179], [3.898, 2.183, 6.875], [3.239, 12.018, 9.343], [6.928, 3.983, 9.474], [10.862, 2.64, 8.38], [0.827, 8.597, 11.198], [9.571, 3.155, 12.159], [6.224, 11.173, 12.31], [6.09, 2.283, 1.304], [3.462, 13.818, 11.102], [12.715, 13.038, 2.439], [6.135, 13.366, 11.056], [12.637, 13.132, 7.621], [1.493, 1.763, 7.499], [6.466, 4.813, 5.781], [7.574, 7.037, 6.061], [10.69, 4.229, 10.246], [8.425, 2.505, 8.001], [1.58, 13.854, 0.391], [1.361, 6.968, 3.36], [11.53, 0.453, 9.315], [5.911, 13.469, 7.274], [3.559, 2.136, 12.222], [1.563, 1.102, 9.924], [12.175, 9.805, 6.441], [11.772, 4.075, 0.726], [12.822, 4.423, 4.515], [4.565, 9.399, 11.879], [12.519, 2.959, 6.528], [0.522, 12.642, 4.096]], "Sb": [[4.023, 2.69, 3.018], [10.808, 8.728, 8.511], [8.813, 10.833, 8.696], [11.433, 8.098, 4.524], [8.372, 9.881, 11.369], [10.17, 6.541, 6.707], [6.99, 10.556, 5.822], [4.965, 8.798, 2.921], [0.281, 7.492, 8.528], [13.854, 0.639, 5.832], [0.928, 4.897, 1.524], [11.778, 8.048, 11.206], [13.243, 8.826, 1.074], [7.713, 8.466, 3.779], [3.713, 8.066, 0.051], [5.35, 4.022, 13.399], [3.923, 5.912, 10.264], [3.715, 6.974, 4.69], [8.901, 13.975, 1.671], [6.356, 6.822, 13.939], [9.255, 13.352, 10.229], [9.262, 7.242, 12.521], [3.126, 7.901, 8.239], [12.975, 5.445, 10.935], [13.806, 6.739, 5.452], [4.486, 11.131, 4.51]], "Se": [[13.779, 11.586, 9.059], [0.588, 3.228, 3.561], [7.033, 5.841, 2.31], [2.283, 13.421, 2.635], [4.378, 4.529, 7.044], [11.208, 5.141, 2.907], [8.413, 0.078, 7.712], [9.92, 8.4, 0.662], [9.49, 4.692, 13.989], [12.798, 6.033, 13.508], [1.994, 2.039, 0.041], [10.249, 11.338, 12.388], [1.244, 9.273, 2.642], [8.287, 2.377, 2.186], [3.494, 5.147, 1.163], [8.14, 3.14, 5.712], [11.761, 10.853, 2.074], [5.044, 1.258, 8.755], [6.078, 0.238, 0.076], [5.72, 11.68, 9.15], [2.189, 6.714, 12.19], [5.869, 7.509, 11.017], [11.011, 0.398, 3.21], [2.787, 12.809, 7.109], [6.493, 8.556, 7.543], [8.84, 5.633, 9.65], [0.296, 10.024, 13.15], [1.961, 3.309, 10.758], [11.13, 11.935, 6.184], [10.448, 1.085, 12.898], [13.424, 0.409, 10.865], [6.676, 10.713, 0.515], [7.285, 2.674, 11.608], [0.348, 3.911, 7.67], [4.897, 1.125, 4.998], [7.304, 12.991, 3.494], [13.272, 13.582, 0.061], [2.712, 12.425, 12.984]]}}, "run_times": ["melt and quench on a learned NEP in LAMMPS, and an anneal on PET-MAD-S 1.6, 6 runs (100 atoms): 999 to 1,481 s each on 4 vCPUs (AMD EPYC).", "r²SCAN+rVV10 relaxation in VASP, 6 runs (100 atoms): 402 to 1,493 s each on 16 vCPUs (AMD EPYC, Intel Xeon).", "r²SCAN response to a field in VASP, 3 runs (100 atoms): 2,240 to 4,329 s each on 16 vCPUs (AMD EPYC).", "r²SCAN+rVV10 force constants in VASP, 3 runs (100 atoms): 378 to 564 s each on 16 vCPUs (AMD EPYC, Intel Xeon).", "r²SCAN+rVV10 elastic constants in VASP, 6 runs (100 atoms): 671 to 1,314 s each on 16 vCPUs (AMD EPYC, Intel Xeon).", "HSE06 levels in VASP, 4 runs (100 atoms): 134 to 276 s each on 16 vCPUs (AMD EPYC, Intel Xeon).", "r²SCAN optical spectrum in VASP, 4 runs (100 atoms): 504 to 583 s each on 16 vCPUs (AMD EPYC).", "r²SCAN response to a field in VASP, with no result: 3,457 s on 16 vCPUs (Intel Xeon)."]}